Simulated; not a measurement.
{"formula": "Fr3Lu(PO4)2", "space_group": "P-3m1", "property": "point defect", "of": {"defect": "Co on Lu's site"}, "method": {"name": "r²SCAN supercell at one k-point, searched from several starting structures in PBEsol, corrected for its size, and set against HSE06's band edges", "program": "VASP 6.6.1, with our DFT code for the band edges and the permittivity, and pydefect 0.10.1 for the correction", "known_error": "Twenty-nine levels of Ti to Cu, nearly all in tetrahedral semiconductors, were 0.2 eV from measured ones on average, but both in gaps of over 3.5 eV were 0.8 too high; formation energies were 0.5 eV off for Schottky and Frenkel pairs, nearly all in halides, and a like calculation of neutral oxygen vacancies was 0.8 eV off."}, "notes": ["Charges from +4 to −2 were calculated, in a supercell of 56 atoms whose images lie 10.5 Å apart. There, at one mean-value k-point, away from Γ, VASP relaxed 36 defect structures with PBEsol, and then, with r²SCAN, the best at each charge that the defect held. A relaxation stops, often at its first step in the second functional, once it is predicted to gain under 4 meV more in the first or 8 meV in the second, and that gain is counted. One that runs out of steps may have up to 50 meV left. The size correction (after Kumagai and Oba) uses a static permittivity of 9.5 to 11.4 by axis.", "An electron that might trap itself beside it wasn't sought. Only the nearest neighbours are listed, so longer bonds may be left out.", "The remaining notes are on the crystal's structure and ground state.", "Nearly all the compounds of Fr from which the hull is built are copies of like elements' compounds, so a missing competing phase is likelier than usual.", "The gap in r²SCAN is typically 20 to 30% too narrow, by our tests."], "caution": "Some of these results are doubtful; see the notes after them.", "values": {"stable_charges": null, "transition_levels": null, "formation_energy_with_fermi_level_at_valence_band_top_eV": null, "formation_energy_with_fermi_level_in_mid_gap_eV": null}, "structure": {"cell": {"a": 5.768, "c": 8.76}, "sites": [["Fr", "1a", 0, 0, 0], ["Fr", "2d", "1/3", "2/3", 0.2264], ["Lu", "1b", 0, 0, 0.5], ["P", "2d", "1/3", "2/3", 0.6967], ["O", "2d", "1/3", "2/3", 0.8714], ["O", "6i", 0.1865, 0.8135, 0.6382]], "relaxed_in": "r²SCAN", "starting_structure": "a guess, made by putting other elements into a known structure and scaling its cell"}, "ground_state": {"method": "r²SCAN", "program": "our DFT code", "energy_above_hull_meV_per_atom": 0, "magnetic_order": "none"}, "notes_on_the_results": {"notes": ["The band edges are HSE06's, by our DFT code, 6.1 eV apart. Aligned by the mean electrostatic potential, HSE06's valence-band top lies 0.81 eV below r²SCAN's, and its conduction-band bottom 0.09 eV above r²SCAN's, whose gap is 5.17 eV with the supercell's settings. These values leave out spin–orbit coupling, which hardly changes the ground state's gap. Unless it is said below, a deep level stays put while those edges move, so its depth changes by that edge's shift.", "The defect's levels aren't settled, since at a charge of +2 a run didn't finish or didn't settle.", "The study goes on without counting those runs of the defect, so none of the numbers below is settled. As the Fermi level rises through the gap, the defect's charge goes from 0 to −1, then −2. (0/−1) lies 1.84 eV above the valence-band top and 4.24 eV below the conduction-band bottom. (−1/−2) lies 5.25 eV above the valence-band top and 0.83 eV below the conduction-band bottom.", "At a charge of 0, with four unpaired electrons and 79% of the atoms' spin on one Co, it has 6 O at 2.03 to 2.26 Å, where Lu had 6 O at 2.22 Å. At a charge of −1, with three unpaired electrons and 93% of the atoms' spin on one Co, it has 6 O at 2.14 to 2.26 Å, where Lu had 6 O at 2.22 Å. At a charge of −2, with two unpaired electrons and 97% of the atoms' spin on one Co, it has 6 O at 2.19 to 2.56 Å, where Lu had 6 O at 2.22 Å.", "Formation energy, not settled: 1.03 eV with the Fermi level in mid-gap (2.23 eV at the valence-band top and −2.84 eV at the conduction-band bottom), under the conditions of growth that favour the defect most, with chemical potentials, counted from the elements at 0 K, of −1.72 eV for Co and −8.88 eV for Lu, in equilibrium with O₂ gas at 1000 K and 1 bar, solid FrLuP₂O₇ (structure by analogy), solid Co₃O₄ from the Materials Project and solid Fr₄P₂O₇ (structure by analogy). Where the energy is below zero, the defect would form until it had moved the Fermi level.", "At a charge of 0 the defect can capture an electron from the conduction-band bottom, which frees 4.24 eV. Its luminescence isn't settled, since its levels aren't, so these numbers are only for information. The atoms then move, by 7.7 amu^½ Å in mass-weighted distance, and give 1.01 eV to phonons, so the emission peaks at 3.23 eV. Of that relaxation, 0.47 eV is the correction for the cell's size, mostly for the ions' polarisation beyond it. The motion and its forces are only those within the cell. By the forces that set off that motion, the phonons' mean energy is 83 meV, and so the Huang–Rhys factor is 12. That makes the band 0.68 eV wide at half its height in the cold, and 0.71 eV at 300 K. The two states' parabolas cross 2.6 eV up, which is the classical barrier to capture without light. Any error in HSE06's gap passes into these energies.", "At a charge of +2 and −2 at least one starting structure didn't settle, or rearranged the whole cell, and is left out. Where Co has a partly filled d or f shell, its levels are less sure, since r²SCAN misplaces such a shell.", "These further numbers aren't settled. A state at a charge of +1 isn't counted, since a carrier is too loosely held for this method to be trusted on its energy. If it is counted, then by r²SCAN's own states, at +4, +2, +1, 0, −1 and −2, (+1/0) lies 0.11 eV above the valence-band top. A carrier in a wide orbital is counted from its band edge there, and moves with it from r²SCAN to HSE06. The energy of so spread a hole depends on the cell. At its one k-point, the perfect crystal's highest filled level lies 0.02 eV below the valence-band top."]}, "run_times": {"this_property": ["Our DFT code, r²SCAN single point (14 atoms, 48 k-points): 12 s on 4 vCPUs (Intel Xeon).", "Our DFT code, HSE06 single point with band energies (14 atoms, 36 k-points, bands at 2 k-points): 2.6 min on 16 vCPUs (Intel Xeon).", "Our DFT code, r²SCAN single point with band energies (14 atoms, 100 k-points, bands at 4 k-points): 16 s on 4 vCPUs (Intel Xeon).", "Our DFT code, r²SCAN DFPT Γ-point phonons, permittivity and Born charges with their ground state (14 atoms, 48 k-points, 4×4×4 k-mesh for the field's response in a reduced basis): 3.2 min on 16 vCPUs (AMD EPYC).", "pydefect, finite-size charge corrections, 38 runs: 2 to 3 s each on 4 vCPUs, summing to 83 s.", "Its runs, timed or not, include those on the perfect crystal, and any on an element, but not those behind its hull of competing phases."]}}